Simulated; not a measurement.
{"formula": "Fe2V4O13", "space_group": "P2_1/c", "property": "magnetic ordering temperature, exchange couplings and magnons", "method": {"name": "r²SCAN+U (U = 2.5 eV on Fe and 1 eV on V) fit to collinear orders' energies, with a classical Monte Carlo", "program": "The DFT code and UppASD 6.0.2", "known_error": "On oxides and fluorides with a U it was mostly too low, and came within a quarter of the measured ordering temperature for 7 of 9 in our first test but only 1 of 11 in a second, where it gave 0.1 to 2 times the measured one, and it was far too high for a ferromagnetic iodide."}, "notes": ["The couplings are from the energies of collinear orders, with the relaxed crystal held. 20 runs were made, in cells of up to 152 atoms. The k-meshes have 6 to 12 points.", "The Curie–Weiss temperature is much rougher than an ordering temperature, and can have the wrong sign where couplings compete.", "A coupling's neighbours are the number of such pairs that an atom of its first site has, on average.", "With the same couplings, quantum spins S would have mean-field and Curie–Weiss temperatures (S + 1)/S times as large as these classical ones.", "With a U the couplings and magnons may still be too strong. Classical spins order too low, which can hide that in the temperature.", "An element's sites are numbered as they come in the structure.", "The remaining notes are on the crystal's structure and ground state.", "In our tests on oxides, the gap in r²SCAN with a U missed measured ones by 0.5 eV on average, and was about as often too wide as too narrow.", "r²SCAN+U can choose the wrong magnetic order, or give one to a crystal that really has none."], "caution": "Some of these results are doubtful; see the notes after them.", "values": {"neel_temperature_K": 8.7, "mean_field_temperature_K": 25, "curie_weiss_temperature_K": -24, "model_keeps_the_order": true, "magnon_bandwidth_meV": 2.7, "fastest_magnon_speed_km_per_s": 1.4, "mean_spins_with_what_they_induce_μB": {"Fe1": 5.0, "Fe2": 5.0}, "chief_couplings": [{"pair": "Fe2–Fe2", "distance_Å": 3.19, "neighbours": 1, "spins": "opposed", "J_meV": -4.15}, {"pair": "Fe2–Fe2", "distance_Å": 5.23, "neighbours": 1, "spins": "opposed", "J_meV": -1.53}, {"pair": "Fe1–Fe1", "distance_Å": 3.19, "neighbours": 1, "spins": "opposed", "J_meV": -2.78}, {"pair": "Fe1–Fe1", "distance_Å": 5.18, "neighbours": 1, "spins": "opposed", "J_meV": -0.71}, {"pair": "Fe1–Fe2", "distance_Å": 6.3, "neighbours": 1, "spins": "opposed", "J_meV": -0.64}, {"pair": "Fe1–Fe2", "distance_Å": 6.3, "neighbours": 1, "spins": "opposed", "J_meV": -0.44}, {"pair": "Fe1–Fe2", "distance_Å": 6.3, "neighbours": 1, "spins": "opposed", "J_meV": -0.34}, {"pair": "Fe1–Fe2", "distance_Å": 6.3, "neighbours": 1, "spins": "opposed", "J_meV": -0.23}]}, "structure": {"cell": {"a": 8.359, "b": 9.421, "c": 14.614, "beta": 102.63}, "sites": [["Fe", "4e", 0.193, 0.0006, 0.0073], ["Fe", "4e", 0.3052, 0.0011, 0.4837], ["V", "4e", 0.0418, 0.7097, 0.0919], ["V", "4e", 0.1405, 0.7405, 0.8239], ["V", "4e", 0.2538, 0.2237, 0.6721], ["V", "4e", 0.4683, 0.2134, 0.9057], ["O", "4e", 0.0084, 0.6178, 0.5464], ["O", "4e", 0.0571, 0.1668, 0.6845], ["O", "4e", 0.1386, 0.6157, 0.0243], ["O", "4e", 0.1414, 0.1371, 0.4116], ["O", "4e", 0.1602, 0.6155, 0.3902], ["O", "4e", 0.1579, 0.7136, 0.2093], ["O", "4e", 0.2326, 0.1156, 0.125], ["O", "4e", 0.28, 0.6196, 0.8702], ["O", "4e", 0.319, 0.1128, 0.6006], ["O", "4e", 0.3469, 0.6399, 0.5763], ["O", "4e", 0.3496, 0.116, 0.9588], ["O", "4e", 0.3872, 0.2245, 0.7834], ["O", "4e", 0.493, 0.1151, 0.4527]], "relaxed_in": "r²SCAN+U (U = 2.5 eV on Fe and 1 eV on V)", "starting_structure": "a measured one from the Crystallography Open Database"}, "ground_state": {"method": "r²SCAN+U", "program": "dft", "energy_above_hull_meV_per_atom": 0, "magnetic_order": "antiferromagnetic"}, "notes_on_the_results": {"notes": ["They are fitted to E = −Σ J e·e over pairs of unit vectors, so a positive J favours parallel spins. There are 12 couplings, out to 7.5 Å, which take in those of longer bonds. Of the couplings, 4 are too small to tell from none, and taken as none. The fit misses the energies by 0.10 meV per spin, where those energies span 6.3 meV per spin. So large a misfit could hide weak couplings that matter, so the results are rough.", "All of one atom's couplings add up to: Fe1 +5.14, Fe2 +7.33 meV. In such a sum each counts as positive where it favours this order. In the model, parallel spins lie 6.2 meV per spin above this order, with the structure held.", "In the model this order is stable against every small turn, so no spiral, canting or other order lies lower.", "In one direction its order has next to no stiffness, since its layers or chains are hardly coupled or since couplings cancel, and a lone layer or chain of such spins never quite orders. So the Monte Carlo's figure is only an estimate: the temperature at which the order spreads across the finite sample that was simulated, or across one of its layers. Whether and where the real crystal orders would depend on its anisotropy and on quantum fluctuations, which are left out.", "The magnons are from linear spin-wave theory without anisotropy. The long waves' speed in the slowest direction couldn't be settled."]}, "run_times": {"this_property": ["r²SCAN+U single point, 20 runs (spin-polarised): from 21 s (76 atoms, 12 k-points) to 2.7 min (152 atoms, 9 k-points) on 16 vCPUs (AMD EPYC), summing to 26 min.", "UppASD, classical Heisenberg Monte Carlo temperature scan with the model's ground state and spin waves (8 spins and 24 couplings per cell, supercells of some thousands of spins): 38 s on 16 vCPUs (AMD EPYC).", "Together these used 7.0 vCPU-hours."]}}